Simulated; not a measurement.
{"formula": "C11H14N2O4", "space_group": "P2_1", "property": "spin–orbit splittings at the band edges", "method": {"name": "r²SCAN with spin–orbit coupling", "program": "dft", "known_error": "In our tests on 11 semiconductors with no atom heavier than tellurium, r²SCAN's split-off energies were typically 5% under the measured ones (in Carrier and Wei, arXiv:cond-mat/0403409), while its gaps are usually too narrow, and its spin splittings have had only one test against measurement (Sakano et al., arXiv:1205.3005)."}, "notes": ["The bands, and so the gap, were made self-consistent with spin–orbit coupling, with no atom moved.", "Coordinates of k are in the reciprocal axes of the conventional cell.", "The remaining notes are on the crystal's structure and ground state.", "In a crystal of molecules, the gap in r²SCAN+rVV10 was typically 35 to 45% narrower than by G₀W₀ in our tests."], "structure": {"cell": {"a": 3.999, "b": 15.918, "c": 8.391, "beta": 96.76}, "sites": [["C", "2a", -0.0134, 0, 0.301], ["C", "2a", 0.0131, 0.148, 0.364], ["C", "2a", 0.0633, 0.928, 0.2018], ["C", "2a", 0.0814, 0.0809, 0.2668], ["C", "2a", 0.1653, 0.6364, 0.499], ["C", "2a", 0.1767, 0.4863, 0.5617], ["C", "2a", 0.1992, 0.6631, 0.1133], ["C", "2a", 0.2492, 0.5519, 0.4659], ["C", "2a", 0.2825, 0.8855, 0.9625], ["C", "2a", 0.4135, 0.9295, 0.8239], ["C", "2a", 0.4262, 0.6879, 0.2645], ["H", "2a", 0.0094, 0.7112, 0.0813], ["H", "2a", 0.0726, 0.6031, 0.1276], ["H", "2a", 0.0573, 0.8483, 0.9253], ["H", "2a", 0.1648, 0.7572, 0.4276], ["H", "2a", 0.2165, 0.0934, 0.1653], ["H", "2a", 0.2437, 0.4227, 0.5316], ["H", "2a", 0.2168, 0.9684, 0.7596], ["H", "2a", 0.378, 0.5394, 0.3624], ["H", "2a", 0.3509, 0.6567, 0.0138], ["H", "2a", 0.373, 0.4694, 0.1321], ["H", "2a", 0.3746, 0.1415, 0.7084], ["H", "2a", 0.4711, 0.8448, 0.0279], ["H", "2a", 0.4508, 0.2477, 0.7538], ["H", "2a", 0.4959, 0.8835, 0.7406], ["O", "2a", 0.0111, 0.8549, 0.2347], ["O", "2a", 0.0655, 0.2913, 0.3987], ["O", "2a", 0.1965, 0.9515, 0.0699], ["O", "2a", 0.3109, 0.2332, 0.2101], ["N", "2a", 0.1358, 0.2284, 0.3216], ["N", "2a", 0.2512, 0.699, 0.4056]], "relaxed_in": "r²SCAN+rVV10", "starting_structure": "a measured one from the Crystallography Open Database"}, "values": {"r²SCAN_gap_without_the_coupling_eV": 2.13, "r²SCAN_gap_with_the_coupling_eV": 2.13, "valence_top_at": "zone-boundary point k = (0.5, 0, 0)", "conduction_bottom_at": "zone-boundary point k = (0.5, 0, 0)", "valence_spin_splitting_meV": 0, "valence_spin_splitting_coefficient_α_eV_Å": "under 0.05", "conduction_spin_splitting_meV": 0, "conduction_spin_splitting_coefficient_α_eV_Å": "under 0.05"}, "ground_state": {"method": "r²SCAN+rVV10", "program": "dft", "energy_above_hull_meV_per_atom": 268, "magnetic_order": "none"}, "notes_on_the_results": {"notes": ["Without the coupling, neither edge is a threefold level that lies clear of the other bands, so no split-off energy is given.", "Spins at the valence edge: the band's two branches lie within 1 meV of each other. Near the zone-boundary point k = (0.5, 0, 0) they have no splitting that is linear in k, or one with a coefficient under 0.05 eV Å.", "Spins at the conduction edge: the band's two branches lie within 1 meV of each other. Near the zone-boundary point k = (0.5, 0, 0) they have no splitting that is linear in k, or one with a coefficient under 0.05 eV Å.", "The remaining notes are on the crystal's structure and ground state.", "Its volume ends 8% smaller than in the measured structure from which it began. The calculation leaves out thermal and zero-point expansion."]}, "run_times": {"this_property": ["r²SCAN single point, 2 runs (62 atoms): 5 s (20 k-points) and 12 s (80 k-points) on 16 vCPUs (AMD EPYC).", "r²SCAN single point with band energies, 3 runs (62 atoms, 20 k-points): from 9 s (bands at 17 k-points) to 57 s (bands at 68 k-points) on 16 vCPUs, summing to 94 s.", "r²SCAN+SOC single point with band energies (62 atoms, 20 k-points, with a search for the band edges over many further k-points): 82 s on 16 vCPUs (AMD EPYC).", "Together these used 51 vCPU-minutes."]}}